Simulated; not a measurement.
{"formula": "ScAl2", "space_group": "P6_3/mmc", "property": "plasma frequency and Fermi velocity", "method": {"name": "r²SCAN", "program": "The DFT code and BoltzTraP2 26.3.1", "known_error": "In our tests on 28 metals, its plasma frequencies missed the measured ones by 13% in the median and were mostly too high, most of all in the magnets Fe and FeSn, at 1.7 and 2.6 times the measured."}, "notes": ["BoltzTraP2 interpolated the bands from 1800 irreducible k-points. The sums over the Fermi surface are at 300 K, without spin–orbit coupling. The plasma frequency is Drude's, unscreened. All electrons are taken to have one mean free path λ, which isn't calculated. Correlations that make electrons heavier are left out."], "structure": {"cell": {"a": 5.349, "c": 17.399}, "sites": [["Sc", "4e", 0, 0, 0.0915], ["Sc", "4f", "1/3", "2/3", 0.1554], ["Al", "4f", "1/3", "2/3", 0.6266], ["Al", "6g", 0.5, 0, 0], ["Al", "6h", 0.8383, 0.6766, 0.25]], "relaxed_in": "r²SCAN", "starting_structure": "a calculated one from the Alexandria database"}, "values": {"plasma_frequency_eV": 2.97, "rms_fermi_velocity_1e5_m_per_s": 3.46, "resistivity_times_mean_free_path_1e-16_ohm_m2": 20.3, "lowest_plasma_frequency_eV": 1.69, "highest_plasma_frequency_eV": 3.44, "resistivity_times_mean_free_path_along_best_axis_1e-16_ohm_m2": 15.5, "resistivity_times_mean_free_path_along_worst_axis_1e-16_ohm_m2": 53.3}, "ground_state": {"method": "r²SCAN", "program": "dft", "energy_above_hull_meV_per_atom": 0, "magnetic_order": "none"}, "notes_on_the_results": {"notes": ["The plasma frequency is 3.44 eV in the ab plane and 1.69 along c, with a root mean square of 2.97. On their own k-mesh, these sums have 0.51 states per eV and atom at the Fermi level.", "The resistivity times λ is 15.5 × 10⁻¹⁶ Ω m² in the ab plane and 53.3 along c, with a harmonic mean of 20.3."]}, "run_times": {"this_property": ["r²SCAN single point with band energies, 12 runs (24 atoms, 192 k-points): from 9 s (bands at 132 k-points) to 45 s (bands at 900 k-points) on 16 vCPUs, summing to 4.4 min.", "BoltzTraP2, band interpolation and Boltzmann transport, 6 runs (24 atoms, 12 bands): from 3 s (24 irreducible k-points) to 28 s (1,800 irreducible k-points) on 4 vCPUs, summing to 51 s.", "Together these used 74 vCPU-minutes."]}}